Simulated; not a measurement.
{"fragment": "Al(N(CH3)2)(EtCp)", "formula": "AlC9H15N", "abbreviations": {"EtCp": "ethylcyclopentadienyl, C7H9"}, "face": "NiAl(110)", "about": "Part of a network of reactions for the thermal atomic layer deposition of NiAl on itself. The slab was cut from the crystal at rev-vdW-DF2's lattice (a = 2.881 Å), and is 6.2 Å thick, with its lowest 50% of atoms held and Al and Ni outermost. In rev-vdW-DF2 it had the lowest surface energy of 8 endings of 5 low-index faces that aren't polar, each in its smallest cell, at chemical potentials midway between those of the film's equilibria with its two neighbouring solids. In rev-vdW-DF2's tests of this slab with Cl, CO and an adatom, a finer k-mesh than the energies' moved an energy of adsorption by up to 0.02 eV (1.2%), a wider cell (where the site was the same) by 0.01 eV (1.1%), and more held layers by 0.04 eV (2.9%), where the percentages are of those energies' mean size.", "method": "Plane-wave PAW DFT. rev-vdW-DF2 made the structures and vibrations, from starts that learned potentials proposed, and r²SCAN+rVV10, optB88-vdW and RPBE are single points on those structures. optB88-vdW is close kin to rev-vdW-DF2, so their agreement shows little, and RPBE has no dispersion, so it binds large fragments too weakly. A star marks what is adsorbed. Each fragment is alone in its cell on a clean face, where a film that grows is crowded and rough. Energies are electronic, with no zero-point energy unless they say so. The slab is Al56Ni56, with its lowest 56 atoms held, in a cell of 1.64 nm² by 25 Å, with a dipole correction. Its k-mesh is 2×2 shifted for structures and 3×3 for energies, which are extrapolated from a Gaussian smearing of 0.2 eV. Each energy had a search for lower electronic states. rev-vdW-DF2's also tested for a magnet, and the other methods have spin only where it found one. Free molecules and solids were relaxed in rev-vdW-DF2 too, in cells and meshes of their own, and each method has one cutoff for them and the slab. Atoms count as bonded within 1.22 times the sum of their covalent radii plus 0.1 Å, and hollows of different stacking aren't told apart. Wavenumbers are with the slab held still, so by the reduced mass the stretch of a bond to one of its atoms is too low, by up to about half where that atom is much the lighter.", "search": "The learned potential PET-MAD relaxed 112 starts, which were made by docking it at random sites. It then tried 96 changes to the lowest. Another learned potential relaxed 144 more starts. DFT relaxed 4 of the proposed structures.", "known_errors": ["Against 9 binding energies of H, O and small molecules on Ru, Rh and Ir, derived from measurements, the mean absolute error was 0.33 eV (29% of the mean size) in rev-vdW-DF2, 0.49 (43%) in r²SCAN+rVV10, 0.33 (29%) in optB88-vdW and 0.29 (25%) in RPBE. In rev-vdW-DF2, all of them were too strong. RPBE's error is mostly that of NH₃ and two alkanes, which it binds too weakly or not at all. In rev-vdW-DF2, 7 differences between them of over 0.2 eV (0.61 on average) were 25% off, and 100% had the right sign. So rev-vdW-DF2 missed our pass mark (0.2 eV and 25%, with differences under 50% off and 85% right in sign). Trends between faces are barely tested. No measured case had a halogen, a precursor or a large ligand, or was on Mo or a compound.", "In all 26 whole reactions that were checked against tabulated enthalpies (of metal halides, carbonyls and RuO₄), all four methods put the way from the gaseous precursor to the film too far uphill, by a mean 1.6 to 1.9 eV a molecule (47% to 57% of the mean size). Their spread doesn't show this error, and how it's shared among the steps is unknown.", "A random 75 early fragments were searched again, about three times as hard and from another seed. In rev-vdW-DF2 that found a state over 0.1 eV lower (3% of a mean formation energy) in 6 of them, by at most 0.8 eV. The larger ones among them had had about 50 to 65 starts on PET-MAD, where later ones have 112."], "first_starts_that_became_something_else_on_PET-MAD": {"Al(N(CH3)2)* + (EtCp)*": 1}, "formation_energy_eV": {"reaction": "Al(solid) + 9 CH4(g) + NH3(g) → Al(N(CH3)2)(EtCp)* + 12 H2(g)", "rev-vdW-DF2": 6.39, "r²SCAN+rVV10": 7.34, "optB88-vdW": 6.11, "RPBE": 9.47, "range": "3.36 eV, 46% of their mean size (1.23 eV without RPBE)", "signs": "agree"}, "in_rev-vdW-DF2": {"bonded": "Al to 2 Al and 2 Ni; N to 1 Al", "bonds_to_the_slab_Å": {"Al1–Ni(s)": [2.44, 2.54], "Al1–Al(s)": [2.74, 2.91], "N22–Al(s)": [2.06]}, "own_bonds_Å": {"C2–C6": 1.53, "C6–C9": 1.5, "C9–C10": 1.42, "C10–C12": 1.4, "Al1–C14": 2.15, "C12–C14": 1.42, "Al1–C16": 2.18, "C9–C16": 1.42, "C14–C16": 1.46, "Al1–N22": 1.96, "C18–N22": 1.48, "N22–C23": 1.48}, "bader_charge_e": 0.16, "bader_charges_e": {"Al1": 1.79, "C2": 0.03, "C6": 0.05, "C9": -0.05, "C10": -0.1, "C12": -0.08, "C14": -0.38, "C16": -0.35, "C18": 0.29, "N22": -1.49, "C23": 0.3}, "work_function_eV": {"clean": 4.87, "with_it": 4.2}, "d_band_centre_of_the_bonded_atoms_when_clean_eV": -1.54, "largest_move_of_a_slab_atom_Å": 0.26, "structure_Å": "Al1 0.00 0.00 1.93; C2 2.49 2.82 3.78; H3 3.22 3.64 3.78; H4 2.78 2.12 2.99; H5 2.56 2.31 4.75; C6 1.08 3.36 3.54; H7 0.82 4.11 4.31; H8 1.06 3.94 2.59; C9 0.00 2.33 3.50; C10 -1.34 2.54 3.08; H11 -1.73 3.48 2.70; C12 -2.06 1.35 3.21; H13 -3.11 1.20 2.95; C14 -1.19 0.33 3.69; H15 -1.49 -0.64 4.09; C16 0.11 0.97 3.88; H17 0.96 0.52 4.40; C18 0.32 -2.72 2.95; H19 -0.70 -2.82 2.55; H20 0.25 -2.52 4.03; H21 0.84 -3.69 2.80; N22 1.04 -1.63 2.26; C23 2.34 -1.46 2.93; H24 2.21 -1.35 4.02; H25 2.86 -0.56 2.57; H26 3.00 -2.32 2.75; Al(s) -1.31 1.72 -0.01; Al(s) 1.16 -1.80 0.22; Ni(s) 1.02 0.81 -0.13; Ni(s) -1.22 -0.78 -0.15"}, "run_times": ["a search for a fragment's poses with the learned potential PET-MAD (138 atoms): 1,587 s on 16 vCPUs (AMD EPYC).", "relaxations with a learned potential, and not DFT (138 atoms): 18 s on one shared H100.", "rev-vdW-DF2 relaxation of a slab, 5 runs (112 to 138 atoms): 39 to 2,218 s each on 16 vCPUs (AMD EPYC, Intel Xeon).", "rev-vdW-DF2 single point on a slab, with a search for lower electronic states, 3 runs (112 to 138 atoms): 30 to 387 s each on 16 vCPUs (AMD EPYC).", "r²SCAN+rVV10 single point on a slab, with a search for lower electronic states, 2 runs (112 to 138 atoms): 181 to 353 s each on 16 vCPUs (AMD EPYC, Intel Xeon).", "optB88-vdW single point on a slab, with a search for lower electronic states, 2 runs (112 to 138 atoms): 49 to 320 s each on 16 vCPUs (AMD EPYC, Intel Xeon).", "RPBE single point on a slab, with a search for lower electronic states, 2 runs (112 to 138 atoms): 39 to 77 s each on 16 vCPUs (AMD EPYC).", "rev-vdW-DF2 force constants of an adsorbate by finite differences in the DFT code, 5 runs (138 atoms): 759 to 2,615 s each on 16 vCPUs (AMD EPYC, Intel Xeon)."]}